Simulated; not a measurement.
{"formula": "Y4TeS3", "space_group": "P6_3/mmc", "property": "band gap", "method": {"name": "HSE06, without phonons or spin–orbit coupling, but for the values that name the coupling", "program": "dft", "known_error": "In our tests HSE06 closed several narrow gaps, of up to 0.3 eV, and an optical one of 0.75 eV. A zero can also be false where the real crystal has a lower symmetry."}, "notes": ["The calculation keeps the crystal's symmetry, so it could miss a gap that needs orbitals or charges to order, or atoms to pair."], "values": {"band_gap_eV": 0.0, "band_gap_with_spin_orbit_eV": 0.0}, "structure": {"cell": {"a": 3.978, "c": 26.832}, "sites": [["Y", "4e", 0, 0, 0.1724], ["Y", "4f", "1/3", "2/3", 0.0617], ["Te", "2c", "1/3", "2/3", 0.25], ["S", "2a", 0, 0, 0], ["S", "4f", "1/3", "2/3", 0.6169]], "relaxed_in": "r²SCAN", "starting_structure": "a calculated one from the Alexandria database"}, "ground_state": {"method": "r²SCAN", "program": "dft", "energy_above_hull_meV_per_atom": 9, "band_gap_eV": 0.0, "band_gap_with_spin_orbit_eV": 0.0, "magnetic_order": "none"}, "notes_on_the_results": {"notes": ["When HSE06 is made self-consistent with spin–orbit coupling, there is still no gap."]}, "run_times": {"this_property": ["HSE06 single point with band energies (16 atoms, 49 k-points, bands at 9 k-points): 38 s on 16 vCPUs (AMD EPYC).", "r²SCAN+SOC single point with band energies (16 atoms, 162 k-points, with a search for the band edges over many further k-points): 48 s on 16 vCPUs (AMD EPYC).", "HSE06+SOC single point with band energies (16 atoms, 49 k-points, bands at 4 k-points): 3.4 min on 32 vCPUs (AMD EPYC).", "Together these used 2.2 vCPU-hours."]}}